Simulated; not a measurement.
{"material": "amorphous Ge₃₀Sb₈Se₃₅Te₂₇", "nominal_atomic_percent": {"Ge": 30.0, "Sb": 8.0, "Se": 35.0, "Te": 27.0}, "how_its_cells_were_made": "A learned potential (a NEP) cooled 6 melts of about 100 atoms (starting temperature 1200 K) at 0.7 K/ps, under 0.3 GPa, and another, PET-MAD, annealed them. VASP, in r²SCAN+rVV10 without spin, then relaxed each glass's atoms and volume at 0 K. The melts were cooled under a load, which was chosen to bring six trial glasses near their measured densities. So fast a quench leaves more disorder than a real glass has, and the composition may really crystallise or unmix.", "cell": "Number 3 of 6. One cell's values scatter about the glass's.", "atoms_in_the_cell": {"Ge": 30, "Sb": 8, "Se": 35, "Te": 27}, "structure": {"method": "A learned potential's quench, last relaxed in r²SCAN+rVV10 by our DFT code.", "cubic_cell_side_angstrom": 14.657, "positions_angstrom": {"Ge": [[0.9, 12.47, 11.27], [7.85, 0.34, 8.2], [0.19, 2.27, 11.23], [11.27, 2.06, 0.08], [11.87, 2.34, 3.79], [13.29, 13.41, 3.53], [9.85, 5.27, 5.53], [5.85, 8.86, 13.61], [10.24, 8.92, 9.41], [3.35, 5.23, 0.07], [3.9, 14.25, 11.59], [1.47, 2.85, 5.0], [13.12, 9.36, 12.14], [9.65, 6.45, 7.76], [14.48, 4.54, 14.04], [2.42, 6.7, 7.01], [13.99, 9.65, 3.86], [13.95, 13.6, 5.89], [4.7, 3.01, 3.72], [1.5, 11.79, 1.77], [7.16, 7.39, 10.52], [6.94, 0.46, 12.33], [6.73, 3.13, 7.1], [13.68, 5.95, 11.1], [8.31, 9.86, 2.23], [1.5, 0.24, 8.74], [9.22, 1.02, 11.6], [0.09, 3.7, 7.86], [1.09, 10.62, 14.2], [4.83, 8.57, 7.73]], "Sb": [[6.61, 2.74, 0.6], [13.71, 5.78, 5.31], [4.84, 10.44, 2.43], [7.77, 5.85, 2.44], [5.64, 12.22, 6.72], [2.16, 8.42, 11.45], [11.61, 11.6, 7.0], [12.9, 6.0, 2.54]], "Se": [[3.17, 13.34, 9.49], [10.61, 3.36, 2.0], [13.91, 8.3, 1.94], [5.91, 9.78, 5.99], [2.5, 9.04, 7.52], [11.88, 14.21, 6.91], [6.61, 1.81, 3.01], [7.08, 8.18, 3.42], [3.68, 12.6, 1.48], [11.24, 0.05, 3.42], [9.02, 8.6, 11.44], [11.12, 3.23, 5.9], [1.49, 10.71, 3.89], [5.94, 13.02, 11.77], [7.81, 5.6, 9.07], [6.79, 11.0, 0.77], [7.08, 0.28, 0.01], [1.16, 5.01, 1.27], [5.81, 1.28, 8.9], [14.24, 11.51, 6.91], [7.55, 5.0, 5.09], [1.2, 4.86, 12.15], [2.72, 1.95, 2.99], [5.74, 9.23, 9.8], [12.27, 11.26, 3.31], [0.2, 13.81, 1.78], [4.75, 6.24, 7.29], [0.83, 5.96, 8.58], [11.63, 6.96, 9.09], [9.7, 1.37, 9.31], [9.07, 8.76, 7.34], [14.14, 2.59, 3.33], [7.91, 1.2, 6.03], [4.43, 2.89, 6.05], [0.52, 8.33, 13.56]], "Te": [[6.56, 12.89, 4.11], [2.27, 2.66, 9.21], [4.91, 2.15, 11.7], [3.87, 8.31, 0.72], [11.44, 11.16, 9.83], [0.07, 9.6, 10.01], [3.15, 10.88, 12.57], [1.61, 0.07, 6.11], [13.93, 14.47, 9.97], [10.42, 7.04, 3.6], [12.35, 5.91, 13.57], [9.85, 3.2, 12.86], [8.05, 12.4, 8.21], [13.65, 11.87, 13.27], [13.41, 8.46, 6.08], [1.75, 6.05, 4.58], [5.72, 6.21, 12.35], [10.13, 8.85, 0.75], [10.49, 13.59, 12.4], [3.86, 2.37, 14.44], [9.0, 11.66, 4.02], [10.76, 14.19, 0.45], [1.89, 14.29, 13.17], [7.98, 7.15, 14.25], [12.84, 3.62, 9.88], [4.73, 5.38, 2.54], [13.8, 1.97, 14.05]]}}, "density": {"method": "The volume that VASP's r²SCAN+rVV10 gave after the learned potential's quench.", "known_error": "It was about 4% under the measured density in 32 chalcogenide glasses and films.", "g_per_cm3": 4.94}, "thermal_conductivity": {"method": "Calculated by the harmonic theory of Allen and Feldman, in r²SCAN+rVV10 without spin, by our plane-wave PAW DFT code. That relaxed the cell's atoms again at its volume, to 0.003 eV/Å, and found its force constants by perturbation theory, at 300 eV and Γ. They were interpolated to 4×4×4 wavevectors, with the long-ranged forces of the Born charges. A mode's diffusivity sums its couplings to the others by the heat flux, and we gave that sum's delta function a Gaussian's standard deviation of 0.35 meV, which is four spacings of the lower half of the modes. The modes have Bose–Einstein statistics, and the structure is frozen at every temperature. Anharmonicity, the long free paths of sound waves, any electrons' heat and a film's interfaces are left out.", "known_error": "It usually reads low, and it failed its check on changes. For about 35 chalcogenide glasses and films at room temperature, it gave a median of about 0.75 of the measured value, and 0.6 to 1.15 for eight in ten. Most bulk selenides read about 0.7, as did Ge₂Sb₂Te₅, the best-measured film, while one laboratory's films and two Te-rich glasses mostly read high. It followed the changes among bulk Ge–Ga–Se glasses, but among like tellurides it did worse than assuming none. Other temperatures are unchecked, and many such glasses soften or crystallise below 600 K.", "at_300_k_w_per_m_k": 0.14, "along_x_y_and_z_at_300_k_w_per_m_k": [0.14, 0.12, 0.159], "by_temperature_w_per_m_k": {"100 K": 0.128, "150 K": 0.135, "200 K": 0.137, "250 K": 0.139, "300 K": 0.14, "400 K": 0.14, "500 K": 0.141, "600 K": 0.141}}, "dielectric_response": {"method": "Perturbation theory in r²SCAN+rVV10 by our DFT code, on one shifted k-point, with the ions' part from the harmonic modes at Γ. One soft mode can dominate that part in a cell.", "known_error": "These weren't checked against measurements, and defect levels in a quenched cell's gap can inflate them. In 99 chalcogenide cells the electronic constant was a median 6% above that of a method in VASP, and the static one 9%. In this cell, the program warned that the k-points may be too few for this response.", "electronic_dielectric_constant": 11.1, "static_dielectric_constant": 24.3, "mean_born_charges_e": {"Ge": 2.4, "Sb": 2.49, "Se": -1.79, "Te": -1.09}}, "run_times": ["r²SCAN+rVV10 relaxation, perturbation theory with a field and Allen–Feldman sums in our DFT code (100 atoms): 1,249 s on 16 vCPUs (AMD EPYC)."]}